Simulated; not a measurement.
{"molecule": "NbCl4(NEtMe)", "what": "The cross section and rate for the ionisation of tetrachloro(ethylmethylamido)niobium by electrons, with its polarisability, in the gas", "formula": "C3H8Cl4NNb", "ligands": {"NEtMe": "ethylmethylamido"}, "about": "Each species is calculated as one molecule in vacuum, in its lowest form found. Molecules are chosen to fill series, and some have never been made.", "series": ["The ions of MCl4(NEtMe), in the gas", "The ions of NbCl4X, in the gas"], "method": {"structure": "The lowest form found of the neutral, a singlet, from starts that the learned potential OrbMol-v2 proposed. It was relaxed in ωB97X-D3(BJ), in PySCF.", "cross_section": "The binary-encounter-Bethe (BEB) model of Kim and Rudd (Phys. Rev. A 50, 3954), a formula with no fitted constant, on the binding and kinetic energies of Hartree–Fock orbitals from PySCF 2.15.1. Those are in def2-TZVP. The level with the largest share (95%) of the orbital that ωB97X-D3(BJ)'s ion lacks is moved to ωB97M-V's vertical ionisation energy, as is any that lies above that, and the others keep Hartree–Fock's energies, which are often too deep. The rates depend strongly on those levels, so they're rougher than the peak. It's the total over all the ions that a collision gives, but leaves out excitation followed by autoionisation. Orbitals of like energies are listed together. Atoms beyond Ne have that basis uncontracted, and SBKJC core potentials, after Huo and Kim (Chem. Phys. Lett. 319, 576). Ionisation from those cores is left out.", "on_G₀W₀'s_levels": "The same sum, on ωB97X-D3(BJ)'s orbitals in that basis, with their binding energies from PySCF's G₀W₀ (density-fitted, by analytic continuation), and with no level moved. Each estimates a band of the photoelectron spectrum, without spin–orbit coupling, though beyond about 20 eV a real band often breaks up into satellites. Levels that DFT puts deeper than 40 eV only keep DFT's energies, and are marked so. A level's make-up is Löwdin's, in the free atoms' orbitals.", "dipole_and_polarisability": "ωB97M-V without its VV10 term, in PySCF, with all electrons in x2c-TZVPPall and diffuse functions. The polarisability is the electronic part alone, from the dipole in small static fields."}, "checks_against_measurements": ["On 1 measured peak cross section of a transition metal's compound, BEB on Hartree–Fock's levels is off by 0.30 Å² (2.0%), but that is too few to judge. BEB on G₀W₀'s levels is off by 9.7%.", "The rates, and the cross sections away from the peak, aren't checked.", "On 23 measured first photoelectron bands of transition metals' compounds (mostly closed shells), G₀W₀ is off by a mean of 0.25 eV (2.6%) and at most 0.7 eV, which passes the limit of 5% that was set beforehand. Their deeper levels aren't checked.", "On 16 measured polarisabilities (of hydrides, halides, three metallocenes and OsO4), ωB97M-V is off by a mean of 0.31 Å³ (3.6%), which passes the limit of 6% that was set beforehand, as do its trends. It had no case like this one, so this counts as unchecked."], "vertical_ionisation_energy_eV": {"ωB97M-V": 9.7, "PBE0-D3(BJ)": 9.42, "r²SCAN-D4": 9.22, "B2GP-PLYP-D3(BJ)": 9.69}, "Hartree–Fock_orbitals_[binding_eV,kinetic_eV,electrons]": [[11.0, 37.8, 2, "moved to the ionisation energy"], [11.4, 25.9, 2], [12.1, 25.0, 6], [12.9, 24.6, 2], [13.2, 26.2, 4], [14.0, 25.0, 2], [14.2, 27.6, 4], [14.6, 21.7, 2], [14.8, 31.5, 2], [15.1, 27.8, 4], [15.4, 30.1, 2], [16.0, 28.9, 2], [16.5, 32.6, 2], [17.6, 31.5, 2], [18.6, 29.9, 2], [19.1, 30.0, 2], [22.9, 38.5, 2], [25.8, 38.3, 2], [28.5, 32.8, 2], [28.7, 20.9, 2], [29.2, 16.0, 4], [29.8, 14.8, 2], [33.9, 48.1, 2], [50.3, 45.6, 6], [79.9, 31.3, 2], [307.0, 435.9, 6], [425.2, 601.9, 2]], "BEB_cross_section_Å²": {"10 eV": 0.0377, "12 eV": 0.364, "15 eV": 2.54, "20 eV": 8.38, "30 eV": 16.7, "50 eV": 23.7, "70 eV": 25.2, "100 eV": 24.6, "200 eV": 19.5, "500 eV": 11.4, "1000 eV": 6.88}, "its_peak": {"eV": 74, "Å²": 25.3}, "BEB_rate_coefficient_for_Maxwellian_electrons_m³_per_s": {"kT = 2 eV": {"value": 3.9e-16, "with_the_methods'_highest_and_lowest_ionisation_energies": [3.9e-16, 4.4e-16]}, "kT = 3 eV": {"value": 3.8e-15, "with_the_methods'_highest_and_lowest_ionisation_energies": [3.8e-15, 4e-15]}, "kT = 5 eV": {"value": 2.9e-14, "with_the_methods'_highest_and_lowest_ionisation_energies": [2.9e-14, 3e-14]}, "kT = 10 eV": {"value": 1.6e-13, "with_the_methods'_highest_and_lowest_ionisation_energies": [1.6e-13, 1.7e-13]}}, "on_G₀W₀'s_levels": {"G₀W₀_levels_[binding_eV,kinetic_eV,electrons,make-up]": [[10.0, 38.4, 2, "40% Cl 3p, 40% N 2p"], [10.5, 26.3, 2, "100% Cl 3p"], [11.0, 25.3, 6, "97% Cl 3p"], [11.9, 25.5, 4, "85% Cl 3p"], [11.9, 28.4, 2, "71% Cl 3p"], [12.9, 27.4, 6, "58% Cl 3p"], [13.3, 23.7, 2, "66% Cl 3p"], [13.6, 29.1, 2, "63% Cl 3p, 26% Nb 4d"], [13.7, 30.5, 2, "36% C 2p, 27% H 1s"], [13.9, 27.8, 2, "36% Cl 3p, 33% C 2p"], [14.0, 31.0, 2, "36% Cl 3p, 28% C 2p"], [14.9, 29.6, 2, "61% C 2p, 31% H 1s"], [15.3, 33.0, 2, "52% C 2p, 25% H 1s"], [16.1, 32.2, 2, "48% C 2p, 22% N 2p"], [17.0, 30.8, 2, "49% C 2p, 23% N 2p"], [17.4, 30.1, 2, "48% C 2p, 22% N 2p"], [20.4, 39.4, 2, "31% H 1s, 26% C 2s"], [22.8, 39.4, 2, "37% C 2s, 29% H 1s"], [24.2, 24.0, 2, "66% Cl 3s"], [24.3, 16.1, 4, "90% Cl 3s"], [24.7, 30.8, 2, "35% C 2s, 32% Cl 3s"], [24.8, 14.9, 2, "83% Cl 3s"], [28.7, 48.7, 2, "43% N 2s, 26% C 2s"], [44.6, 45.3, 6, "96% Nb 4p", "DFT's"], [69.9, 31.3, 2, "97% Nb 4s", "DFT's"], [281.0, 435.5, 6, "99% C 1s", "DFT's"], [394.0, 601.3, 2, "100% N 1s", "DFT's"]], "BEB_cross_section_Å²": {"12 eV": 0.804, "15 eV": 4.4, "20 eV": 11.4, "30 eV": 20.9, "50 eV": 28.2, "70 eV": 29.5, "100 eV": 28.4, "200 eV": 22.1, "500 eV": 12.8, "1000 eV": 7.7}, "its_peak": {"eV": 70, "Å²": 29.5}, "BEB_rate_coefficient_for_Maxwellian_electrons_m³_per_s": {"kT = 2 eV": 6.3e-16, "kT = 3 eV": 5.7e-15, "kT = 5 eV": 4e-14, "kT = 10 eV": 2.1e-13}, "agreement": "Its first level, at 10.02 eV, is 3% above ωB97M-V's vertical ionisation energy. Its peak is 17% above that on Hartree–Fock's levels, and its rate at kT = 3 eV is 50% above theirs."}, "in_ωB97M-V": {"dipole_moment_D": 5.18, "mean_polarisability_Å³": 22.6}, "atoms_in_ωB97X-D3(BJ)_Å": "Nb 0.000 0.000 0.000; Cl 0.041 2.289 0.482; Cl -2.225 -0.013 0.572; Cl 1.966 -0.178 1.169; Cl -0.112 -2.338 -0.068; C -0.070 -1.455 -3.645; C -0.670 -0.323 -2.820; N 0.282 0.225 -1.842; C 1.389 1.018 -2.367; H 0.286 -2.261 -2.987; H 0.768 -1.109 -4.269; H -0.838 -1.870 -4.316; H -1.012 0.511 -3.458; H -1.552 -0.687 -2.272; H 2.068 1.310 -1.555; H 0.994 1.934 -2.836; H 1.961 0.437 -3.106", "run_times": ["ωB97X-D3(BJ) relaxations of a neutral species, with its vibrations, and its single points in four functionals and with spin–orbit coupling, and its ions at that structure, its Hartree–Fock orbitals and its dipole in small fields, in PySCF (17 atoms): 2,194 s on 8 vCPUs (AMD EPYC).", "ωB97X-D3(BJ) single points of a neutral and its cation, with the neutral's Hartree–Fock orbitals and G0W0 levels, in PySCF (17 atoms): 312 s on 8 vCPUs (Intel Xeon)."]}